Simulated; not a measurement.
{"step": "a step that breaks O136–H261, Hf146–H262, Hf159–O214, Hf159–H262, Hf160–O232, Hf173–O243, Hf176–O221 and Hf177–O239 and forms Zn55–O82, O128–Hf172, O136–H262, Hf146–O239, Hf170–O232, Hf172–O201 and O232–H261, which the search gave in place of Hf–O + H₂ → Hf–H + H–O", "site": "one of the stack's own Hf–O bonds", "place": "2.4 Å into the amorphous HfO₂ from interface 1, amorphous InGaZnO₄ under amorphous HfO₂", "stack": "amorphous HfO₂ on amorphous InGaZnO₄", "model": "The clean cell has 260 atoms and is 11.0 × 11.0 Å in the plane. It repeats 14 Å of amorphous InGaZnO₄ and 12 Å of amorphous HfO₂, with no vacuum. The periodic stack has 14 Å of amorphous InGaZnO₄ and 12 Å of amorphous HfO₂, with two abrupt interfaces and no hydrogen. Both glasses were melted and quenched together, with walls to keep their cations from mixing, on the learned potential NEP89, and then annealed on the learned potential PET-MAD, while a restraint kept the layers from polarising along the normal. This one was chosen from 8 that r²SCAN relaxed, by their energies, gaps, built-in fields and odd coordinations. r²SCAN aged it by keeping whichever of 280 local disturbances lowered it, and relaxed its atoms and its period at a fixed area. It is one model of many possible local structures.", "method": "Plane-wave PAW DFT in our DFT code, with waves that fade out about a cutoff of 510 eV and end at 561, the one k-point (¼, ¼, ¼) and 0.01 eV of Gaussian smearing. A model of springs sketched routes for this step, with its possible partners and the sides from which they meet. PET-MAD and another learned potential followed those, and proposed 2 routes. The meta-GGA r²SCAN took a single point at each one's top, and relaxed the ends of each, with all atoms free in a fixed lattice. It ran a climbing-image nudged elastic band of five inner images on 1 of them. The values in the screened hybrid HSE06, the double range-separated hybrid HISS, r²SCAN+rVV10 and the GGA RPBE are single points on r²SCAN's structures. The periodic images of each stage's fitted dipole are removed by this study's own model of layered dielectrics. Every functional's start, top and end were solved with a search for lower electronic states. This is one step at one site of one model, and another mechanism can be lower. The energies have no vibrations, tunnelling or temperature.", "known_errors": "Against 10 measured activation energies of H₂'s reaction with dangling bonds and of the H's loss, with zero-point terms, HSE06 was 0.35 eV off on average (16% of their size). That missed our marks, but beat predicting no change between like cases. The others' mean misses were: HISS 0.36 eV (17%), r²SCAN 0.39 eV (18%). At the Si and Ge of a channel, its barriers counted from H₂ in the gas were on average 0.33 eV too low (21%), and its energies to free an H atom 0.48 eV too high (18%). Some of the measured barriers count from H₂ dissolved in the oxide, which could move that first error by 0.1 eV (6%) either way. Those are all in Si, SiGe, SiC or SiO₂, and no other material's, passivant's or step's energy was checked. In 162 cases drawn at random, a wider search from another seed found a top over 0.1 eV lower in r²SCAN for 11, by up to 1.05 eV (65% of its barrier). In 124 cases, VASP's r²SCAN barrier on the same structures differed by 0.01 eV on average (0.9%).", "notes": ["The path was begun for the named step, so a more direct one between these ends can be much lower.", "In r²SCAN the step between the relaxed ends differs from its name, as O136–H261 also breaks, H261–H262 is parted at both ends and O232–H261 also forms.", "In r²SCAN no part of the molecule ends on the bond's own Hf171.", "In r²SCAN the program warned that an end may lie above its minimum, which would make the barrier from it too low.", "In r²SCAN the path passes a well of at least 0.22 eV, so it is more than one step, and only one of its tops was climbed.", "The hybrids' values are single points on r²SCAN's path.", "In HSE06, HISS, r²SCAN, r²SCAN+rVV10 and RPBE the top has an electron in the stack's own bands, or on atoms further from the site. Its energy then may depend on this thin cell, so no barrier or reaction energy uses it.", "In HSE06, HISS, r²SCAN, r²SCAN+rVV10 and RPBE the end has two electrons in the stack's own bands, or on atoms further from the site. Its energy then may depend on this thin cell, so no barrier or reaction energy uses it."], "conventions": "The reaction energy is the end's less the start's. Each is this route's own local minimum, with the reactants or the products side by side, and their lowest form can lie well under it. Atoms keep their numbers in the clean stack, but for added ones and the site's own H, which follow those, and z runs across the layers. Each near atom is given in one periodic image, so a bond may cross the cell's edge. An IAO charge is an atom's charge in our DFT code's intrinsic atomic orbitals.", "bonds_in_r²SCAN": {"broken": ["O136–H261", "Hf146–H262", "Hf159–O214", "Hf159–H262", "Hf160–O232", "Hf173–O243", "Hf176–O221", "Hf177–O239"], "formed": ["Zn55–O82", "O128–Hf172", "O136–H262", "Hf146–O239", "Hf170–O232", "Hf172–O201", "O232–H261"]}, "eV over the neutral site alone and H₂ in the gas": {"start": {"HSE06": 1.25, "HISS": 1.2, "r²SCAN": 1.33, "r²SCAN+rVV10": 1.22, "RPBE": 1.9}}, "paths": {"r²SCAN": {"note": "These energies are of the electronic state that the band followed. With the atoms unmoved, the search for lower states lowered the top by 0.42 eV. Only the start, top and end were searched.", "distance_along_it_angstrom": [0.0, 2.55, 4.53, 6.58, 8.59, 10.68, 12.4], "uncorrected_energy_eV": [0.0], "lengths_angstrom": {"Zn55–O82": [3.26, 2.34, 2.84, 3.38, 2.42, 2.34, 2.28], "O128–Hf172": [3.03, 3.17, 3.08, 3.2, 3.24, 3.22, 2.69], "O136–Hf171": [2.59, 2.54, 2.97, 2.68, 2.66, 2.47, 2.5], "O136–H261": [1.02, 0.98, 0.98, 1.47, 1.61, 3.15, 3.18], "O136–H262": [2.23, 2.32, 2.4, 1.57, 0.99, 0.98, 0.99], "Hf146–O239": [3.2, 2.23, 2.33, 2.27, 2.21, 2.2, 2.25], "Hf146–H262": [1.91, 2.52, 2.73, 2.45, 2.64, 2.69, 2.65], "Hf159–O214": [2.32, 2.38, 2.49, 2.95, 2.69, 3.15, 2.83], "Hf159–H262": [1.98, 2.91, 2.52, 2.62, 3.58, 3.64, 3.68], "Hf160–O232": [2.2, 2.24, 2.22, 2.34, 2.28, 2.47, 2.99], "Hf170–O232": [3.33, 3.28, 3.1, 3.45, 3.51, 3.28, 2.43], "Hf171–H261": [2.56, 2.83, 2.31, 2.19, 2.27, 2.55, 2.62], "Hf172–O201": [3.22, 3.13, 3.33, 3.07, 2.92, 2.75, 2.69], "Hf173–O243": [2.25, 2.3, 2.47, 2.34, 2.26, 2.3, 2.85], "Hf176–O221": [2.63, 2.97, 3.0, 3.06, 3.04, 3.13, 3.27], "Hf177–O239": [2.22, 2.95, 3.03, 3.31, 3.08, 3.08, 2.89], "O232–H261": [4.56, 5.03, 3.66, 3.0, 3.27, 1.31, 0.98], "H261–H262": [1.22, 2.23, 1.85, 1.68, 2.09, 3.89, 3.99]}}}, "hydrogen's_vibrations_in_r²SCAN": {"moving_atoms_with_all_others_held": ["H261", "H262"], "harmonic_modes_per_cm": {"start": [932, 1066, 1255, 1474, 1667, 2605], "top": ["696i", 597, 871, 898, 1098, 3239], "end": [820, 905, 1143, 1146, 3102, 3282]}, "zero_point_energy_to_add_eV": {"barrier": {"H": -0.142, "D": -0.101}, "reverse_barrier": {"H": -0.229, "D": -0.162}, "reaction_energy": {"H": 0.087, "D": 0.061}}}, "electrons_in_HSE06": {"gap of amorphous InGaZnO₄, eV": 2.62, "start": {"iao_charges": {"H261": 0.32, "H262": -0.26, "O136": -0.88, "Hf171": 1.58}, "localised orbitals over the valence edge of amorphous InGaZnO₄": [{"eV": 1.01, "spin": "both", "filling": 1.0, "largest_shares": {"H262": 0.28, "O64": 0.14, "O84": 0.09, "O198": 0.06}}]}, "top": {"iao_charges": {"H261": 0.35, "H262": 0.03, "O136": -0.87, "Hf171": 1.58}, "hirshfeld_spins": {"H262": 0.27, "O64": 0.24, "Hf173": 0.23}}, "end": {"iao_charges": {"H261": 0.34, "H262": 0.35, "O136": -0.84, "Hf171": 1.56}}}, "ends_in_r²SCAN": {"start": [{"atom": "H261", "bonds_angstrom": {"O136": 1.017}}, {"atom": "H262", "bonds_angstrom": {"Hf146": 1.909, "Hf159": 1.977}, "bond_angles_degrees": [106.6]}, {"atom": "O136", "bonds_angstrom": {"H261": 1.017, "Zn55": 2.016, "Hf173": 2.126}, "bond_angles_degrees": [100.7, 103.2, 121.2]}, {"atom": "Hf171", "bonds_angstrom": {"O214": 1.973, "O190": 2.086, "O109": 2.104, "O255": 2.162, "O182": 2.245, "O129": 2.266}}], "end": [{"atom": "H261", "bonds_angstrom": {"O232": 0.978}}, {"atom": "H262", "bonds_angstrom": {"O136": 0.989}}, {"atom": "O136", "bonds_angstrom": {"H262": 0.989, "Hf173": 2.102, "Zn55": 2.227, "Hf171": 2.501}, "bond_angles_degrees": [83.9, 90.4, 100.4, 109.0, 122.5, 137.1]}, {"atom": "Hf171", "bonds_angstrom": {"O214": 1.975, "O109": 2.081, "O190": 2.101, "O182": 2.114, "O129": 2.28, "O255": 2.338, "O136": 2.501}}]}, "near_atoms_in_r²SCAN_angstrom": {"start": {"H262": [-0.48, -1.63, -0.66], "O64": [0.92, -1.09, 0.97], "Hf173": [0.21, 1.64, -1.23], "H261": [-0.78, -0.67, -1.35], "O136": [-1.17, 0.14, -1.83], "O214": [-2.19, -0.59, 0.54], "Hf146": [1.39, -1.84, -0.98], "O243": [-0.96, 2.29, 0.58], "O229": [1.54, 0.03, -2.0], "Hf160": [-1.84, 0.93, 1.96], "Hf159": [-0.83, -2.36, 1.15], "O84": [0.29, -2.65, -2.53], "O239": [3.62, -0.39, 0.8], "O198": [0.74, -3.56, 0.06], "Hf171": [-3.28, -1.14, -1.02], "O129": [-2.16, -3.08, -0.64], "O89": [-1.79, 2.78, -1.86], "O201": [0.62, 3.79, -0.71], "O232": [-3.41, 2.18, 1.05], "Hf172": [-2.53, 3.49, -0.11], "Zn55": [-1.29, -0.47, -3.75], "O182": [-2.59, -1.93, -3.01], "O109": [-3.91, 0.45, -2.24], "Hf143": [-1.46, -3.67, -2.5], "O241": [-3.86, 0.28, 2.86], "O255": [-4.94, -0.26, 0.04], "O63": [-1.95, 1.23, -4.47], "Hf147": [-3.17, 2.26, -3.25], "O190": [-4.69, -2.63, -0.65], "O221": [1.5, 5.24, 1.58], "Hf170": [5.35, 1.24, -1.23], "Hf177": [5.29, 0.59, 1.89], "O128": [-2.83, -5.17, -2.02], "O82": [-4.18, -0.89, -5.21], "Hf176": [0.25, -5.15, 3.82]}, "top, those over 0.1 Å from the start": {"H262": [0.0, 0.0, 0.0], "O64": [0.62, -0.99, 0.94], "H261": [-0.58, -0.78, -2.0], "O136": [-1.17, 0.01, -2.0], "Hf146": [1.68, -1.71, -0.77], "Hf159": [-0.85, -2.49, 1.25], "O84": [0.23, -2.39, -2.19], "O239": [3.2, -0.75, 0.55], "O198": [0.88, -3.4, 0.19], "O129": [-1.98, -3.08, -0.55], "O89": [-1.82, 2.71, -1.8], "O201": [0.53, 3.76, -0.74], "O232": [-3.43, 2.05, 1.02], "Zn55": [-1.71, -0.46, -3.98], "O182": [-2.65, -1.99, -2.89], "O241": [-3.75, 0.26, 2.92], "O255": [-5.06, -0.3, 0.0], "O63": [-1.94, 1.38, -4.49], "O190": [-4.58, -2.66, -0.63], "O221": [1.56, 5.16, 1.43], "Hf177": [5.49, 0.52, 1.9], "O82": [-3.77, -0.77, -5.03], "Hf176": [0.17, -5.19, 3.97]}, "end, those over 0.1 Å from the start": {"H262": [-0.51, -0.91, -2.03], "O64": [0.56, -1.01, 0.83], "Hf173": [0.18, 1.52, -1.4], "H261": [-3.09, 1.2, 0.17], "O136": [-1.07, -0.1, -1.91], "O214": [-2.26, -0.3, 0.49], "Hf146": [1.67, -1.73, -0.78], "O243": [-1.2, 2.48, 0.9], "O229": [1.64, 0.02, -2.03], "Hf160": [-1.67, 0.8, 2.12], "Hf159": [-0.75, -2.57, 1.25], "O84": [0.27, -2.42, -2.23], "O239": [3.17, -0.73, 0.56], "O198": [0.91, -3.46, 0.17], "Hf171": [-3.18, -1.12, -1.05], "O129": [-1.95, -2.96, -0.54], "O89": [-1.71, 2.62, -1.89], "O201": [0.31, 3.74, -0.78], "O232": [-3.61, 2.03, 0.21], "Hf172": [-2.33, 3.66, -0.27], "Zn55": [-1.7, -0.51, -4.0], "O182": [-2.61, -2.0, -2.88], "O109": [-3.8, 0.5, -2.21], "O241": [-3.73, 0.32, 2.82], "O255": [-5.08, -0.29, 0.04], "O63": [-1.84, 1.35, -4.46], "O190": [-4.57, -2.64, -0.63], "O221": [1.62, 5.05, 1.28], "Hf170": [5.51, 1.37, -1.18], "Hf177": [5.4, 0.52, 1.92], "O128": [-2.62, -5.2, -1.87], "O82": [-3.73, -0.78, -5.01], "Hf176": [0.15, -5.2, 4.1]}}, "run_times": ["r²SCAN relaxation in our DFT code (260 atoms): 120 s on 16 vCPUs (AMD EPYC).", "r²SCAN single point with a search for lower states in our DFT code, 4 runs (260 to 262 atoms): 162 to 605 s each on 32 vCPUs (AMD EPYC).", "sketches of the reaction's routes from a model of springs: 3 s on 2 vCPUs (AMD EPYC).", "searches for saddles and their ends with a learned potential, and not DFT (262 atoms): 56 s on one shared H100.", "r²SCAN single point in our DFT code, 2 runs (262 atoms): 74 to 77 s each on 16 vCPUs (AMD EPYC).", "r²SCAN relaxation of a reaction's end in our DFT code, 4 runs (262 atoms): 156 to 364 s each on 16 vCPUs (AMD EPYC).", "search of the reaction's routes with the learned potential PET-MAD (262 atoms): 929 s on 16 vCPUs (AMD EPYC).", "r²SCAN elastic band in our DFT code (262 atoms): 1,930 s on 32 vCPUs (AMD EPYC).", "HSE06 single point with a search for lower states in our DFT code (262 atoms): 1,854 s on 32 vCPUs (AMD EPYC).", "HSE06 single point with a search for lower states in our DFT code, 3 runs (260 to 262 atoms): 61 to 70 s each on one H200.", "HISS single point with a search for lower states in our DFT code, 4 runs (260 to 262 atoms): 84 to 125 s each on one H200.", "RPBE single point with a search for lower states in our DFT code, 4 runs (260 to 262 atoms): 84 to 208 s each on 32 vCPUs (AMD EPYC).", "r²SCAN+rVV10 single point with a search for lower states in our DFT code, 4 runs (260 to 262 atoms): 98 to 321 s each on 32 vCPUs (AMD EPYC).", "r²SCAN displacements of hydrogen in our DFT code, 3 runs (262 atoms): 469 to 540 s each on 16 vCPUs (AMD EPYC)."]}